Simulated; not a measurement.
{"formula": "Ca2ScGaSe5", "space_group": "Cmc2_1", "property": "band gap", "method": {"name": "HSE06, without phonons or spin–orbit coupling, but for the values that name the coupling", "program": "dft", "known_error": "In our tests on 150 semiconductors to which it gave 1 to 4 eV, HSE06 missed the measured gap by 0.3 eV on average, and was up to about 1 eV too narrow in ionic ones."}, "notes": ["In our tests on 16 gaps under 4 eV, HSE06 with the coupling was 0.2 eV narrower than measured on average, and it can be 1 eV narrower in an ionic crystal.", "Coordinates of k are in the reciprocal axes of the conventional cell."], "structure": {"cell": {"a": 3.924, "b": 17.769, "c": 12.481}, "sites": [["Ca", "4a", 0, 0.1169, 0], ["Ca", "4a", 0, 0.1285, 0.3555], ["Sc", "4a", 0, 0.209, 0.6496], ["Ga", "4a", 0, 0.441, 0.2432], ["Se", "4a", 0, 0.0479, 0.6297], ["Se", "4a", 0, 0.2899, 0.0036], ["Se", "4a", 0, 0.3104, 0.3045], ["Se", "4a", 0, 0.3559, 0.673], ["Se", "4a", 0, 0.4973, 0.9082]], "relaxed_in": "r²SCAN", "starting_structure": "a calculated one from the Alexandria database"}, "values": {"band_gap_eV": 2.23, "gap_type": "indirect", "valence_top_at": "Γ", "conduction_bottom_at": "zone-boundary point k = (0, 1, 0)", "least_direct_gap_eV": 2.35, "least_direct_gap_at": "Γ", "band_gap_with_spin_orbit_eV": 2.15}, "ground_state": {"method": "r²SCAN", "program": "dft", "energy_above_hull_meV_per_atom": 36, "band_gap_eV": 1.71, "magnetic_order": "none"}, "notes_on_the_results": {"notes": ["The gap with spin–orbit coupling is HSE06's, less the 0.08 eV that the coupling takes from the gap in r²SCAN on this structure."]}, "run_times": {"this_property": ["HSE06 single point with band energies (18 atoms, 24 k-points, bands at 3 k-points): 42 s on 16 vCPUs (AMD EPYC).", "r²SCAN+SOC single point with band energies (18 atoms, 24 k-points, with a search for the band edges over many further k-points): 2.0 min on 16 vCPUs (AMD EPYC).", "Together these used 44 vCPU-minutes.", "Of these, the runs added for a study of the band edges with spin–orbit coupling (methods run: r²SCAN+SOC) used 33 vCPU-minutes.", "A calculation may also rest on runs that weren't added for it."]}}